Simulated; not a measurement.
{"formula": "KCu2InCl8", "space_group": "P-1", "property": "effective masses", "method": {"name": "r²SCAN+rVV10 without spin–orbit coupling or phonons, as the bare bands' conductivity masses, averaged over each edge's carriers at 300 K", "program": "The DFT code and BoltzTraP2 26.3.1"}, "notes": ["A carrier's mass is the harmonic mean over directions.", "The distance to the next band is the least at one k-point, among the states within 0.1 eV of the edge.", "Spin–orbit coupling on its heavy atoms can change the masses markedly.", "The moments are held in their order, which a real crystal may have lost at 300 K. Another order, even of nearly the same energy, can halve or double a heavy mass.", "Values are capped at 50 mₑ. A heavier mass is only rough, and the interpolation's noise can make it far too light.", "The remaining notes are on the crystal's structure and ground state.", "Without a U, the gap in r²SCAN+rVV10 of a compound with moments on an open d shell can be several times too narrow.", "r²SCAN+rVV10 can choose the wrong magnetic order, or give one to a crystal that really has none."], "caution": "Some of these results are doubtful; see the notes after them.", "values": {"electron_mass_mₑ": 14, "electron_masses_by_direction_mₑ": {"at 6° from b": 8.6, "at 9° from c": 10, "normal to the bc plane": "over 50"}, "electron_density_of_states_mass_mₑ": 12, "effective_density_of_conduction_states_at_300_K_per_cm3": 1.1e+21, "distance_to_the_next_conduction_band_of_its_spin_eV": 0.0, "hole_mass_mₑ": 5.9, "hole_masses_by_direction_mₑ": {"along [011]": 2.1, "at 8° from the normal to the bc plane": 48, "at 8° from [01−1]": "over 50"}, "hole_density_of_states_mass_mₑ": 9.8, "effective_density_of_valence_states_at_300_K_per_cm3": 7.7e+20, "distance_to_the_next_valence_band_of_its_spin_eV": 0.01}, "structure": {"cell": {"a": 6, "b": 7.898, "c": 8.03, "alpha": 105.26, "beta": 110.16, "gamma": 103.79}, "sites": [["K", "1a", 0, 0, 0], ["Cu", "2i", 0.38, 0.3072, 0.8031], ["In", "1f", 0.5, 0, 0.5], ["Cl", "2i", 0.0915, 0.7509, 0.2433], ["Cl", "2i", 0.3193, 0.2571, 0.491], ["Cl", "2i", 0.5224, 0.379, 0.1256], ["Cl", "2i", 0.358, 0.002, 0.7642]], "relaxed_in": "r²SCAN+rVV10", "starting_structure": "a calculated one from the Alexandria database"}, "ground_state": {"method": "r²SCAN+rVV10", "program": "dft", "energy_above_hull_meV_per_atom": 53, "magnetic_order": "antiferromagnetic"}, "notes_on_the_results": {"notes": ["Electrons: 8.64 mₑ at 6° from b, 10.1 at 9° from c and 780 normal to the bc plane, with a harmonic mean of 13.9. Their density-of-states mass, with all bands and valleys, is 12.1 mₑ. At the edge's own wavevector, the next band of its spin lies 0.19 eV higher. Among the states within 0.1 eV of the edge, that vertical distance falls to zero.", "Holes: 2.07 mₑ along [011], 48.0 at 8° from the normal to the bc plane and 130 at 8° from [01−1], with a harmonic mean of 5.88. Their density-of-states mass, with all bands and valleys, is 9.78 mₑ. At the edge's own wavevector, the next band of its spin lies 0.12 eV lower. Among the states within 0.1 eV of the edge, that vertical distance falls to about 0.01 eV.", "The gap of these bands, 1.20 eV, is well under HSE06's, 2.90, but HSE06 can overstate the gaps of such compounds, so either may be the nearer.", "The magnetic cell is twice as large as the crystal's primitive cell. That folds the bands, so the next band can be the same one, brought from another wavevector.", "The remaining notes are on the crystal's structure and ground state.", "The crystal's relaxation moved far from the starting structure."], "on_the_method": {"known_error": "We have no test on magnets or on bands as narrow as its electrons' and holes', whose masses depend strongly on the functional, and whose real carriers often hop as small polarons."}}, "run_times": {"this_property": ["r²SCAN+rVV10 single point with band energies, 6 runs (24 atoms, 90 k-points, spin-polarised): from 29 s (bands at 1 k-point) to 4.8 min (bands at 320 k-points) on 16 vCPUs, summing to 14 min.", "BoltzTraP2, band interpolation and Boltzmann transport (24 atoms, 14 bands, 448 irreducible k-points): 6 s on 4 vCPUs (AMD EPYC).", "Together these used 3.9 vCPU-hours."]}}